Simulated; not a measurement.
{"formula": "La2MoO5", "space_group": "I4/m", "property": "relaxed structure and formation energy", "method": {"name": "r²SCAN+U (U = 2.7 eV on Mo)", "program": "our DFT code", "known_error": "On oxides and halides with a U in our tests, it missed measured formation enthalpies by 0.03 eV per atom and volumes by 1% on average. Its competing phases and elements may have used any of our builds. Put on one zero, their energies agreed within 0.13 meV per atom in nine of ten, but about one magnetic run in fifty ended in another state."}, "notes": ["A learned potential took the relaxation's first steps, and DFT finished it. No distortion of lower symmetry was looked for, except any that an order of spins or orbitals brings, so the crystal may be unstable against one.", "The hull is built from a list of measured and predicted phases of these elements, in the same method. Most of those were relaxed by a learned potential and then loosely by DFT, which in a few left the potential's cell as it was.", "The energies of the metals with a U, and of O₂, F₂ and Cl₂, each have a shift that is fitted to measured formation enthalpies.", "A label such as O1 counts that element's sites, in the structure's order.", "The formation energy is relative to double hcp La, Mo's fitted energy and O₂'s fitted energy.", "Our list of phases has no other structure of this formula, so none was compared.", "In r²SCAN+U, our DFT code puts Mo₂O₃, of which our lists have no measured sample, 0.2 eV per Mo below a mixture of Mo and MoO₂, with the metal at its fitted energy. VASP, whose U acts on other orbitals, puts it 0.1 eV above. So the energy of a reaction in which trivalent Mo changes its valence is unsure by a few tenths of an eV per Mo, which can bear on the energy above the hull.", "Its gap is called direct or indirect in the zone of the magnetic cell, which is twice as large as the crystal's primitive cell and folds its bands.", "The gap in r²SCAN+U may be too narrow, but a U on Mo or W can also open a gap in a crystal that is really a metal.", "r²SCAN+U can choose the wrong magnetic order, or give one to a crystal that really has none.", "A U can give moments to a compound with one d electron that really has none, as it does the metal SrVO₃, and VO₂, whose ions really pair."], "caution": "Some of these results are doubtful; see the notes after them.", "structure": {"cell": {"a": 8.944, "c": 6.094}, "sites": [["La", "8h", 0.109, 0.321, 0], ["Mo", "4e", 0, 0, 0.2985], ["O", "4d", 0, 0.5, 0.25], ["O", "16i", 0.0936, 0.8122, 0.2342]], "relaxed_in": "r²SCAN+U (U = 2.7 eV on Mo)", "before_relaxation": {"source": "a calculated one from the Open Quantum Materials Database", "space_group": "I4/m", "cell": {"a": 8.907, "c": 6.04}, "sites": [["La", "8h", 0.1093, 0.3215, 0], ["Mo", "4e", 0, 0, 0.2975], ["O", "4d", 0, 0.5, 0.25], ["O", "16i", 0.0949, 0.8098, 0.2335]]}}, "values": {"formation_energy_eV_per_atom": -3.11, "energy_above_hull_meV_per_atom": 97, "band_gap_eV": 1.4, "gap_is_direct": true, "least_direct_gap_eV": 1.4, "density_g_per_cm3": 6.18, "volume_Å3_per_atom": 15.23, "magnetic_order": "antiferromagnetic", "kind_of_order_is_decided_in_this_method": true, "net_moment_μB_per_formula_unit": 0.0, "dimensions_of_bonding": 3, "is_polar": false, "nearest_neighbours_Å": {"Mo–O": 1.92, "La–O": 2.42}, "neighbours": {"La": "8 O at 2.42 to 2.60 Å [LaO₈ cube]", "Mo": "4 O at 1.92 Å and 1 Mo at 2.46 Å [MoO₄, all to one side, with angles of 88 and 156°]", "O1": "4 La at 2.42 Å", "O2": "1 Mo at 1.92 Å and 3 La (1 at 2.55, 1 at 2.58 and 1 at 2.60 Å)"}, "shortest_distances_of_other_pairs_Å": {"La–Mo": 3.54, "La–La": 3.75}, "lowest_mixture_of_other_formulas": [{"formula": "La5Mo2O12", "space_group": "C2", "share_of_atoms": 0.792, "formation_energy_eV_per_atom": -3.273, "structure_is_by_analogy": true}, {"formula": "LaMoO3", "space_group": "Pnma", "share_of_atoms": 0.208, "formation_energy_eV_per_atom": -2.956, "structure_is_by_analogy": true}], "energy_above_that_mixture_meV_per_atom": 97}, "notes_on_the_results": {"notes": ["Through its 8 O, La shares edges with 9 La and 2 Mo, and corners with 2 Mo. Through its 4 O, Mo shares edges with 4 La, and corners with 4 La.", "The relaxed crystal is itself among the listed phases, one from the Materials Project, and the Materials Project or the COD lists a sample in its space group.", "Occupations of the d shells' natural orbitals, out of 1 for each spin, with U = 2.7 eV on Mo: Mo, majority 0.63 × 2, 0.55, 0.40, 0.31 and minority 0.56, 0.39, 0.28, 0.27 × 2.", "A U works against bonds between atoms of Mo or W, and favours moments in their place: in our tests with r²SCAN, it removed the pairs of MoO₂'s measured structure, and took the real La₂Mo₂O₇ from 9 to 67 meV per atom above the hull. This crystal has such bonds, so its energy above the hull is probably too high. Here such atoms have moments and lie near enough to bond, so those moments, the structure and any gap may be false."]}, "run_times": {"relaxation_and_ground_state": ["The learned potential PET-MAD, first guess at the structure, which DFT may not use (16 atoms): 13 s on 4 vCPUs (Intel Xeon).", "Our DFT code, r²SCAN+U single point, 7 runs: from 6 s (16 atoms, 45 k-points, light settings) to 25 s (32 atoms, 24 k-points, spin-polarised, light settings) on 4 vCPUs (AMD EPYC), summing to 98 s.", "Our DFT code, r²SCAN+U single point, 8 runs (spin-polarised): from 9 s (16 atoms, 192 k-points) to 38 s (32 atoms, 108 k-points) on 16 vCPUs (AMD EPYC), summing to 2.3 min.", "Our DFT code, r²SCAN+U relaxation, 2 runs (spin-polarised): 10 s (16 atoms, 45 k-points, 7 steps) and 70 s (32 atoms, 50 k-points, 11 steps) on 16 vCPUs (AMD EPYC).", "Our DFT code, r²SCAN+U single point (16 atoms, 45 k-points, spin-polarised, light settings): 62 s on 4 vCPUs (AMD EPYC).", "Our DFT code, r²SCAN+U single point with band energies, 3 runs (32 atoms, 108 k-points, spin-polarised): from 64 s (bands at 45 k-points) to 90 s (bands at 92 k-points) on 16 vCPUs (AMD EPYC), summing to 3.7 min.", "Together these used 2.1 vCPU-hours."]}}